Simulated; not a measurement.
{"formula": "Yb2Ni12P7", "space_group": "P-6", "property": "the elastic constants, and the bulk, shear and Young's moduli, in a hybrid", "method": {"name": "small strains in a hybrid, starting from the crystal as relaxed in B3LYP", "program": "dft", "run_in": "B3LYP", "as_run": ["The DFT code strained the relaxed crystal in B3LYP. Its stresses are corrected for a coarse k-mesh by runs of r²SCAN. r²SCAN has next to no gap there, so that correction is rough. With unscreened exchange a metal's shear constants may be further off. In our tests of HSE06 on six metals, a third fewer k-points along each axis of the coarse mesh moved the bulk modulus by up to 1% and the shear modulus by up to 17%."], "in_general": "The crystal is strained slightly along each independent direction, in the hybrid that relaxed it and its own magnetic order. Each cell's atoms are relaxed on a coarse k-mesh, and r²SCAN's change of stress on a fine one corrects for that, except in a magnetic or correlated insulator, or where a strain nearly closes r²SCAN's gap. The moduli are Hill's means at 0 K. The DFT code relaxes the crystal and each strained cell's atoms, and gives the stresses. Our own scripts combine them and fit the constants.", "caveats": ["A hybrid's shear constants of a metal may be far from converged on this k-mesh, and any instability may be the mesh's. In one test in PBE0, C₁₁ − C₁₂ ran from −29 to +86 GPa over five meshes."]}, "caution": "Some of these results are doubtful; see the notes after them.", "structure": {"cell": {"a": 9.128, "c": 3.704}, "sites": [["Yb", "1a", 0, 0, 0], ["Yb", "1d", "1/3", "2/3", 0.5], ["Ni", "3j", 0.0958, 0.3951, 0], ["Ni", "3j", 0.3947, 0.2151, 0], ["Ni", "3k", 0.0491, 0.7642, 0.5], ["Ni", "3k", 0.5456, 0.1219, 0.5], ["P", "1e", "2/3", "1/3", 0], ["P", "3j", 0.0781, 0.6354, 0], ["P", "3k", 0.2646, 0.0399, 0.5]], "relaxed_in": "B3LYP", "starting_structure": "a calculated one from the Materials Project"}, "values": {"bulk_modulus_in_GPa": null, "shear_modulus_in_GPa": null, "Young's_modulus_in_GPa": null}, "notes_on_the_results": {"notes": ["The DFT code strained the relaxed crystal in B3LYP. Its stresses are corrected for a coarse k-mesh by runs of r²SCAN. r²SCAN has next to no gap there, so that correction is rough. With unscreened exchange a metal's shear constants may be further off. In our tests of HSE06 on six metals, a third fewer k-points along each axis of the coarse mesh moved the bulk modulus by up to 1% and the shear modulus by up to 17%.", "Stiffness: a strain of about 2% moves atoms by up to 0.72 Å, too far for the stresses to be taken as linear in it, so there are no reliable elastic constants. The crystal is very soft along that motion, or unstable. Atoms of the site P1 move furthest, one of them roughly along c, under the strain ε₁ = +2%, ε₄ = +3% (x along a and y in the plane of a and b).", "A linear fit to the stresses all the same gives, in GPa, C₁₁ = 211, C₁₂ = 103, C₁₃ = 101, C₃₃ = 185, C₄₄ = 37.7 (atoms relaxed under strains of about 2%, x along a and y in the plane of a and b). Hill's mean of those gives a bulk modulus of 135 GPa and a shear modulus of 45.4 GPa. These numbers may be far off, and don't count as results."]}, "run_times": {"this_calculation": ["r²SCAN relaxation in a fixed cell for the elastic constants, 5 runs (21 atoms, 540 k-points): from 4.2 min (5 steps) to 28 min (7 steps) on 16 vCPUs (AMD EPYC), summing to 69 min.", "B3LYP relaxation in a fixed cell for the elastic constants, 4 runs (21 atoms, 20 k-points): from 4.3 min (6 steps) to 57 min (18 steps) on 16 vCPUs (AMD EPYC), summing to 93 min.", "r²SCAN single point for the elastic constants, 7 runs (21 atoms): from 71 s (20 k-points) to 2.9 min (54 k-points) on 4 vCPUs (Intel Xeon), summing to 12 min.", "r²SCAN single point for the elastic constants, 5 runs (21 atoms): from 37 s (54 k-points) to 8.0 min (540 k-points) on 16 vCPUs, summing to 23 min.", "B3LYP single point for the elastic constants, 4 runs (21 atoms, 54 k-points): 2.6 to 14 min each on 16 vCPUs, summing to 28 min.", "Together these used 58 vCPU-hours."]}}